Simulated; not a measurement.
{"formula": "BiOSe", "space_group": "I4/mmm", "property": "vacancy", "of": {"defect": "O vacancy", "charge": 0}, "method": {"name": "r²SCAN supercell, relaxed in a fixed cell", "program": "dft", "known_error": "In 25 pure metals the vacancy's energy was 0.3 eV from the measured one on average and up to 1.1 eV off, and O's in twelve oxides 0.8 eV and up to 1.9; no alloy or metallic compound was checked, and of magnetic compounds only two oxides, whose O vacancies were 0.3 and 0.9 eV too high."}, "notes": ["It is in a supercell of 60 atoms that repeats every 10.0 Å.", "In the compound the chemical potential of O is at most its element's, and wherever it is lower, the vacancy costs less by as much.", "Only the neutral defect was calculated, though in a crystal with a gap a charged one may cost less.", "The values leave out spin–orbit coupling.", "The remaining notes are on the crystal's structure and ground state.", "With spin–orbit coupling a gap in r²SCAN is usually too narrow, so it needn't be nearer the real one than the gap without."], "caution": "The crystal's structure or ground state is in some doubt; see the notes after the results.", "structure": {"cell": {"a": 3.994, "c": 15.541}, "sites": [["Bi", "4e", 0, 0, 0.1694], ["O", "4d", 0, 0.5, 0.25], ["Se", "4e", 0, 0, 0.4245]], "relaxed_in": "r²SCAN", "starting_structure": "a calculated one from the Alexandria database"}, "values": {"formation_energy_with_its_atom_put_in_its_element_eV": 3.44, "the_same_with_no_atom_moved_eV": 3.5, "element_as": "O₂ molecules", "change_of_net_moment_muB": 0.0}, "ground_state": {"method": "r²SCAN", "program": "dft", "energy_above_hull_meV_per_atom": 39, "magnetic_order": "none"}, "notes_on_the_results": {"notes": ["Relaxing moves the nearest atoms: 4 Bi by 0.02 Å outwards; 4 O by 0.07 Å outwards.", "The crystal's gap in r²SCAN is 0.64 eV, and the vacancy leaves 2.0 electrons in it, about 0.2 eV above the valence band.", "A learned potential (PET-OMat) gave DFT its first guess, and found no other low minimum by pushing the atoms around this vacancy.", "The remaining notes are on the crystal's structure and ground state.", "Spin–orbit coupling narrows the gap in r²SCAN little, if at all. In our tests on such compounds of Pb, Bi or Po, that gap was typically 20 to 30% narrower than HSE06's, which may itself be too wide."]}, "run_times": {"this_property": ["The learned potential PET-OMat, relaxations of a supercell with a vacancy (59 atoms, 1 defect position): 29 s on 16 vCPUs (AMD EPYC).", "r²SCAN relaxation in a fixed cell, 2 runs (8 k-points): 44 s (59 atoms, 7 steps) and 48 s (60 atoms, 5 steps) on 16 vCPUs (AMD EPYC).", "r²SCAN single point, 4 runs (59 atoms): from 24 s (8 k-points) to 65 s (36 k-points) on 16 vCPUs (AMD EPYC), summing to 2.8 min.", "r²SCAN single point, 2 runs (6 atoms): 7 s (80 k-points) and 36 s (360 k-points) on 4 vCPUs (AMD EPYC).", "Together these used 80 vCPU-minutes.", "Its runs, timed or not, include those on the perfect crystal, but not any shared ones behind its element's energy."]}}